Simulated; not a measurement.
{"formula": "CaLaCo", "space_group": "P-3m1", "property": "phonon spectrum", "method": {"name": "harmonic phonons by finite displacements in r²SCAN", "program": "The DFT code for the forces and phonopy 4.13 for the interpolation, with our own scripts for the force constants and sums"}, "notes": ["The force constants are from frozen waves at 4 distinct wavevectors, on a superlattice that is at least 8 Å across. One 10.5 Å across wasn't run, since it might have passed our limits on one calculation's memory, time or number of runs.", "In its magnetic state the force constants repeat in a cell 2 times the primitive one, in which modes are counted.", "The electrons are smeared by 0.15 eV, which weakens any anomaly that comes from the Fermi surface.", "The modes are counted in a larger cell than the crystal's primitive one, and each wave holds several of the crystal's own. So Γ, the zone's boundary and a wave that doubles the cell are here the larger cell's, and no frequency counts as the crystal's value at one of those.", "The k-points can move a metal's low modes far: in our tests a denser mesh raised one by half in one metal, and made a large imaginary one real in another.", "r²SCAN can invent an imaginary mode in a magnetic metal: in our test it gave a stable ferromagnet (hcp Co) a large one, in two programs.", "A negative frequency is an imaginary one.", "Wavevectors q are in the reciprocal axes of the conventional cell.", "The remaining notes are on the crystal's structure and ground state.", "r²SCAN puts the magnetic metals Cr, Fe and Co too low in energy beside many of their compounds, so one that has been made can seem unstable, most of all where that element is among its competing phases.", "r²SCAN can give a metal moments that are too large, or that the real one lacks, and can choose the wrong order."], "caution": "Some of these results are doubtful; see the notes after them.", "values": {"has_imaginary_modes": null, "most_imaginary_frequency_cm-1": null, "most_imaginary_at": null, "highest_frequency_cm-1": null, "dispersion_in_the_larger_cell_cm-1": null, "density_of_states": null, "mean_frequency_cm-1": null, "zero_point_energy_meV_per_atom": null, "vibrational_entropy_J_per_K_mol_atoms": null, "isochoric_heat_capacity_J_per_K_mol_atoms": null}, "structure": {"cell": {"a": 4.006, "c": 13.945}, "sites": [["Ca", "2d", "1/3", "2/3", 0.1155], ["La", "2c", 0, 0, 0.3571], ["Co", "2d", "1/3", "2/3", 0.4972]], "relaxed_in": "r²SCAN", "starting_structure": "a guess, made by putting other elements into another crystal's structure, and relaxing or resizing it with learned potentials"}, "ground_state": {"method": "r²SCAN", "program": "dft", "energy_above_hull_meV_per_atom": 20, "magnetic_order": "antiferromagnetic"}, "notes_on_the_results": {"notes": ["Those differ slightly, which adds to the error of any difference between the runs, and can by itself fail a check.", "Harmonic force constants are symmetric, but those from this crystal's frozen waves depart from that by up to 1.3 eV/Å², where under 0.01 is usual. So the waves' forces are unsound, perhaps because the electrons didn't keep one state as the atoms moved, and they don't show whether the crystal would distort. None of the spectrum's numbers counts as a value.", "The imaginary modes weren't calculated again with more k-points, although too few can make one where the bands are steep.", "There are imaginary modes at 2 of the 4 wavevectors that were calculated. The lowest calculated mode is 168i cm⁻¹ at q = (0, 0, 1/4). It has 50% of its kinetic energy on Co, 32% on Ca and 19% on La, and moves the atoms mostly along c. Co moves furthest.", "At Γ the optical modes are at 66i, 14 (×2), 29, 31 (×2), 41 (×2), 48 (×2), 55 (×2), 66 (×2), 71 (×2), 92, 98, 101 (×2), 101 (×2), 102, 113, 123, 131, 138, 143, 146, 271 (×2) and 272 (×2) cm⁻¹.", "On the zone's boundary, where a wave doubles the cell, the lowest mode at each point is 168i cm⁻¹ at q = (0, 0, 1/4), 49 cm⁻¹ at q = (1/2, 0, 1/4) and 50 cm⁻¹ at q = (1/2, 0, 0).", "The sums over the modes don't count as values, since they need every mode to be real. With every imaginary mode, which is 1.3% of all, taken as a real one of the same size, the sums over the zone give a mean frequency of 117 cm⁻¹, a zero-point energy of 21.8 meV per atom, and at 298 K an entropy of 42.7 and a heat capacity of 24.1 J/(K·mol of atoms).", "The forces are those of its calculated antiferromagnetic order at 0 K.", "The dispersion's lines are in the reciprocal axes of the conventional cell, and run from Γ up to the wave that doubles the cell in which modes are counted, so each point also has the modes that are folded onto it. A point with * is interpolated, which is least sure for the lowest branches, and can make a real mode imaginary. On a superlattice under 10 Å across, a low mode with * can be off by half or more, as one was in our test of HfVGe.", "The remaining notes are on the crystal's structure and ground state.", "In its magnetic order, a distortion shifts atoms by up to 0.04 Å, which is averaged out in the structure that is given."], "on_the_method": {"known_error": "This calculation's forces are unsound, so the errors that the method had in our tests don't apply to it."}}, "run_times": {"this_property": ["r²SCAN single point, 13 runs (24 atoms, 144 k-points, spin-polarised): 77 s to 59 min each on 16 vCPUs (Intel Xeon), summing to 6.8 h.", "r²SCAN single point, 24 runs (48 atoms, 72 k-points, spin-polarised): 10 to 45 min each on 32 vCPUs, summing to 8.5 h.", "r²SCAN single point, with its SCF unconverged, 12 runs (24 atoms, 144 k-points, spin-polarised): 57 min to 2.6 h each on 16 vCPUs (Intel Xeon), summing to 21 h.", "r²SCAN single point, 6 runs (24 atoms, 144 k-points, spin-polarised): 3.9 to 6.1 h each on 32 vCPUs (Intel Xeon), summing to 30 h.", "phonopy, phonon spectrum and thermal properties from given force constants (12 atoms): 2 s on 4 vCPUs (AMD EPYC).", "phonopy, phonon density of states from given force constants (12 atoms): 2 s on 4 vCPUs (AMD EPYC).", "phonopy, phonon dispersion from given force constants (12 atoms): 1 s on 4 vCPUs (AMD EPYC).", "Together these used 1668 vCPU-hours."]}}